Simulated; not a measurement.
{"formula": "Bi24V2O41", "space_group": "P222", "property": "refractive index and optical absorption", "method": {"name": "r²SCAN by independent particles, moved to HSE06's gap, without excitons, local fields, phonons or spin–orbit coupling", "program": "dft", "known_error": "In our tests on 54 crystals with direct gaps over 1.2 eV, it missed the refractive index measured below the gap by 3% on average, while Abbe numbers were about a quarter too high, and absorption near the edge was often only half the measured."}, "notes": ["If p, d or f levels of Bi form a band edge, spin–orbit coupling mixes them, which can brighten a weak or forbidden transition, though not one that parity forbids, and can shrink the spread between polarisations.", "The onsets share the error of HSE06's gap. In our tests on 25 oxides of early transition metals to which it gave 2 to 4 eV, HSE06 missed the measured gap, mostly an edge of absorption, by 0.4 eV on average, and was usually too wide.", "Coordinates of k are in the reciprocal axes of the conventional cell.", "The remaining notes are on the crystal's structure and ground state.", "With spin–orbit coupling a gap in r²SCAN is usually too narrow, so it needn't be nearer the real one than the gap without."], "caution": "The crystal's structure or ground state is in some doubt; see the notes after the results.", "structure": {"cell": {"a": 10.271, "b": 10.265, "c": 10.322}, "sites": [["Bi", "4u", 0.0288, 0.3191, 0.8233], ["Bi", "4u", 0.1763, 0.0274, 0.6769], ["Bi", "4u", 0.1788, 0.3234, 0.4719], ["Bi", "4u", 0.3217, 0.4812, 0.1696], ["Bi", "4u", 0.3359, 0.1663, 0.9817], ["Bi", "4u", 0.4745, 0.1791, 0.3214], ["V", "1a", 0, 0, 0], ["V", "1h", 0.5, 0.5, 0.5], ["O", "1b", 0.5, 0, 0], ["O", "4u", 0.0079, 0.2563, 0.3662], ["O", "4u", 0.0951, 0.0959, 0.0983], ["O", "4u", 0.1333, 0.4917, 0.7586], ["O", "4u", 0.2032, 0.2, 0.796], ["O", "4u", 0.2443, 0.1344, 0.5073], ["O", "4u", 0.2632, 0.3692, 0.0038], ["O", "4u", 0.2993, 0.2998, 0.2986], ["O", "4u", 0.3655, 0.0082, 0.2609], ["O", "4u", 0.4033, 0.402, 0.5946], ["O", "4u", 0.4962, 0.2479, 0.8679]], "relaxed_in": "r²SCAN", "starting_structure": "a calculated one from the Materials Project"}, "values": {"refractive_index_at_long_wavelengths": 2.33, "electronic_permittivity": 5.44, "refractive_index_at_589_nm": 2.44, "refractive_index_at_589_nm_by_polarisation": {"along a": 2.44, "along b": 2.46, "along c": 2.41}, "birefringence_at_long_wavelengths": 0.036, "birefringence_at_589_nm": 0.048, "abbe_number": 17, "onset_of_direct_absorption_at_1_per_μm_eV": 3.31, "onset_above_band_gap_eV": 0.51, "onset_of_direct_absorption_at_10_per_μm_eV": 4.07, "direct_absorption_at_589_nm_per_μm": 0, "efficiency_of_an_ideal_solar_cell_0.5_μm_thick_by_direct_absorption_percent": 2.4}, "ground_state": {"method": "r²SCAN", "program": "dft", "energy_above_hull_meV_per_atom": 0, "magnetic_order": "none"}, "notes_on_the_results": {"notes": ["Every transition is moved up by 0.64 eV, which makes the least direct gap 2.89 eV, as in HSE06. The band gap in HSE06 is 2.80 eV, and without phonons nothing is absorbed between the two. The calculated cell is nearly 2 copies of a smaller one, whose bands it folds together, so the least direct gap here may be an indirect gap of that smaller cell.", "The transition across r²SCAN's least direct gap, at a point near k = (0, 0.44, 0) in this cell's folded zone, is forbidden or nearly so: its Kane energy 2|p|²/m is under 0.01 eV. The first transition at that point whose mean Kane energy is 1 eV or more lies 1.27 eV higher.", "Direct absorption that is under 1 per μm, but can still matter in a thick piece, begins at the least direct gap of 2.89 eV.", "Some polarisation reaches 1 per μm at 3.12 eV, and at 3.46 eV all of them do, a spread of 0.33 eV. By axis, it is first reached at 3.46 eV along a, 3.12 eV along b and 3.37 eV along c.", "Up to 10 eV, the mean ε₂, smoothed by 0.1 eV, has a peak of 8.6 at 6.5 eV.", "Sunlight (AM1.5G) offers 3.1 mA/cm² above the band gap of 2.80 eV, of which a film 500 nm thick on a mirror, with no reflection at its front, absorbs 1.1 by direct transitions. With only the radiative loss of a perfect absorber with that gap, a film's efficiency would be 2.4%.", "Spin–orbit coupling, which is left out, narrows the band gap by 0.32 eV, and may move the onsets by as much. The Abbe number would be lower, with the edge so near to blue light. A solar cell's efficiency could be far from this one.", "The remaining notes are on the crystal's structure and ground state.", "The ground state's band edges weren't searched for again with spin–orbit coupling, so its gap with that may be too wide.", "Without spin–orbit coupling, a wide gap in r²SCAN of an oxide of Bi is typically within about 10% of the measured edge of absorption."]}, "run_times": {"this_property": ["HSE06 single point with band energies (67 atoms, 4 k-points, bands at 5 k-points): 61 s on 32 vCPUs (AMD EPYC).", "r²SCAN single point with independent-particle optics (67 atoms, 3×3×3 k-mesh, 546 bands, k·p interpolation between the k-points): 3.0 min on 16 vCPUs (AMD EPYC).", "r²SCAN single point with independent-particle optics (67 atoms, 3×3×3 k-mesh, 1 k-point for the optics, 108 empty bands): 2.4 min on 16 vCPUs (AMD EPYC).", "Together these used 2.0 vCPU-hours."]}}